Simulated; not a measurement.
{"formula": "AgZn2GaS4", "space_group": "I-42m", "property": "second-order optical susceptibility", "method": {"name": "r²SCAN perturbation theory to third order, for the electrons at low frequency with the ions held", "program": "The DFT code, with our own scripts for the figures over directions", "known_error": "In our tests on 17 crystals with gaps over 1.5 eV in r²SCAN, a main entry was typically 15% from the one measured with infrared light and at worst 3 times it, in NaNO₂, and small entries were far rougher."}, "notes": ["The response has local fields but no excitons, and keeps r²SCAN's own gap, which is about 2.0 eV on its k-mesh, though a mesh can miss the band edges.", "d is half of χ⁽²⁾, in Voigt's notation with x, y and z along a, b and c. Symmetry, and Kleinman's at low frequency, gives the entries that aren't listed, and all change sign in the inverted crystal.", "A powder's d is Kurtz and Perry's root mean square over orientations, which ignores phase matching. The largest d is a size, without its sign.", "Miller's ratio is the powder's d over the cube of the mean linear susceptibility.", "A direction in square brackets is a lattice vector's.", "The remaining notes are on the crystal's structure and ground state.", "r²SCAN puts Cu's and Ag's filled d levels too high, so such a compound's gap is typically 0.6 to 1.1 eV too narrow, and can close."], "structure": {"cell": {"a": 5.553, "c": 10.637}, "sites": [["Ag", "2a", 0, 0, 0], ["Zn", "4d", 0, 0.5, 0.25], ["Ga", "2b", 0, 0, 0.5], ["S", "8i", 0.2313, 0.2313, 0.3702]], "relaxed_in": "r²SCAN", "starting_structure": "a calculated one, made by putting other elements into a structure from the Materials Project or the Crystallography Open Database and relaxing it with the learned potential PET-OMat"}, "values": {"powder_d_pm_per_V": 10.6, "largest_d_with_pump_and_harmonic_polarised_alike_pm_per_V": 14.4, "light_polarised_for_that_d": "along [221]", "d_pm_per_V": {"d14": -12.5}, "refractive_indices_for_light_polarised": {"across c": 2.424, "along c": 2.405}, "miller_ratio_pm_per_V": 0.093}, "ground_state": {"method": "r²SCAN", "program": "dft", "energy_above_hull_meV_per_atom": 10, "magnetic_order": "none"}, "run_times": {"this_property": ["r²SCAN DFPT Raman tensors and χ⁽²⁾ with their ground state (8 atoms, 4×4×4 k-mesh, 7×7×7 k-mesh for the density and further k-points of its own for the field's response): 57 s on 16 vCPUs (AMD EPYC)."]}}